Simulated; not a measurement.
{"material": "amorphous Si₂₇As₂₀Te₅₃", "nominal_atomic_percent": {"As": 20.0, "Si": 27.0, "Te": 53.0}, "how_its_cells_were_made": "A learned potential (a NEP) cooled 6 melts of about 100 atoms (starting temperature 1200 K) at 0.7 K/ps, under 0.3 GPa, and another, PET-MAD, annealed them. VASP, in r²SCAN+rVV10 without spin, then relaxed each glass's atoms and volume at 0 K. The melts were cooled under a load, which was chosen to bring six trial glasses near their measured densities. So fast a quench leaves more disorder than a real glass has, and the composition may really crystallise or unmix.", "cell": "Number 6 of 6. One cell's values scatter about the glass's.", "atoms_in_the_cell": {"As": 20, "Si": 27, "Te": 53}, "structure": {"method": "A learned potential's quench, last relaxed in r²SCAN+rVV10 by our DFT code.", "cubic_cell_side_angstrom": 14.757, "positions_angstrom": {"As": [[9.81, 8.28, 10.52], [5.53, 2.55, 13.24], [1.21, 4.49, 2.06], [11.45, 5.03, 0.34], [0.63, 8.2, 3.43], [7.71, 10.56, 0.84], [8.23, 2.09, 4.86], [12.52, 1.86, 5.93], [5.61, 13.81, 14.61], [6.7, 0.12, 4.81], [12.14, 14.53, 7.19], [4.21, 8.27, 5.56], [6.26, 0.27, 12.53], [3.58, 7.79, 7.88], [8.01, 4.19, 1.59], [1.63, 1.7, 3.99], [1.87, 9.52, 10.76], [4.23, 8.81, 11.1], [7.48, 13.15, 8.63], [6.82, 5.6, 6.95]], "Si": [[11.74, 9.8, 10.81], [10.05, 5.19, 13.08], [8.05, 6.38, 13.28], [1.72, 9.14, 8.42], [9.82, 7.46, 5.33], [7.23, 3.32, 11.76], [14.73, 0.94, 5.55], [3.74, 6.04, 4.74], [4.17, 11.61, 8.04], [0.27, 5.85, 3.79], [4.84, 9.51, 8.93], [0.77, 0.94, 1.91], [5.47, 4.53, 5.29], [7.61, 13.81, 2.93], [9.66, 12.81, 3.42], [4.24, 14.54, 11.37], [6.7, 3.52, 3.56], [13.83, 0.18, 8.81], [11.63, 7.34, 3.81], [0.42, 7.65, 10.73], [6.74, 2.43, 0.56], [7.46, 0.22, 0.9], [6.49, 7.84, 6.16], [4.68, 10.77, 12.36], [7.46, 12.42, 14.09], [7.39, 13.09, 6.24], [0.61, 5.76, 0.16]], "Te": [[0.14, 13.23, 1.86], [10.91, 11.56, 12.43], [9.54, 2.74, 12.71], [4.88, 2.25, 2.3], [1.26, 0.9, 7.74], [9.19, 5.08, 5.96], [10.9, 5.88, 10.77], [14.73, 8.29, 0.86], [1.59, 5.25, 5.85], [13.26, 11.78, 13.85], [0.42, 0.81, 12.68], [9.86, 2.03, 2.78], [3.35, 14.63, 4.76], [12.67, 5.12, 4.35], [6.99, 11.56, 11.72], [9.11, 8.65, 13.12], [9.38, 14.05, 14.26], [5.32, 11.64, 5.78], [6.16, 11.76, 2.59], [1.38, 5.34, 11.05], [11.29, 7.53, 1.25], [13.99, 12.99, 10.36], [3.32, 6.45, 2.3], [10.14, 10.9, 1.85], [2.9, 1.77, 10.84], [14.37, 7.75, 8.36], [12.73, 2.09, 10.04], [13.19, 9.21, 4.49], [7.83, 8.48, 4.16], [6.81, 2.41, 9.38], [13.64, 2.54, 1.94], [4.95, 14.01, 8.84], [2.32, 1.4, 14.71], [8.86, 0.64, 8.96], [12.94, 3.69, 7.78], [10.81, 8.42, 7.38], [13.08, 14.54, 14.3], [13.34, 8.49, 12.32], [6.79, 5.74, 11.19], [2.87, 12.57, 12.18], [6.59, 6.18, 0.57], [2.65, 5.86, 13.44], [4.55, 2.53, 6.45], [13.72, 13.34, 5.34], [9.54, 11.88, 5.76], [13.52, 4.94, 13.45], [7.22, 9.15, 8.27], [4.65, 9.61, 14.66], [11.51, 14.59, 3.24], [1.71, 11.52, 7.49], [1.99, 10.25, 0.24], [12.38, 11.15, 8.75], [1.83, 12.38, 3.99]]}}, "density": {"method": "The volume that VASP's r²SCAN+rVV10 gave after the learned potential's quench.", "known_error": "It was about 4% under the measured density in 32 chalcogenide glasses and films.", "g_per_cm3": 4.66}, "thermal_conductivity": {"method": "Calculated by the harmonic theory of Allen and Feldman, in r²SCAN+rVV10 without spin, by our plane-wave PAW DFT code. That relaxed the cell's atoms again at its volume, to 0.003 eV/Å, and found its force constants by perturbation theory, at 300 eV and Γ. They were interpolated to 4×4×4 wavevectors. The long-ranged forces of the Born charges are left out in this cell, where the filled and empty levels at that k-point, which may be a defect's, lie within 0.5 eV, and the levels there are smeared by 0.05 eV. A mode's diffusivity sums its couplings to the others by the heat flux, and we gave that sum's delta function a Gaussian's standard deviation of 0.38 meV, which is four spacings of the lower half of the modes. The modes have Bose–Einstein statistics, and the structure is frozen at every temperature. Anharmonicity, the long free paths of sound waves, any electrons' heat and a film's interfaces are left out.", "known_error": "It usually reads low, and it failed its check on changes. For about 35 chalcogenide glasses and films at room temperature, it gave a median of about 0.75 of the measured value, and 0.6 to 1.15 for eight in ten. Most bulk selenides read about 0.7, as did Ge₂Sb₂Te₅, the best-measured film, while one laboratory's films and two Te-rich glasses mostly read high. It followed the changes among bulk Ge–Ga–Se glasses, but among like tellurides it did worse than assuming none. Other temperatures are unchecked, and many such glasses soften or crystallise below 600 K.", "at_300_k_w_per_m_k": 0.12, "along_x_y_and_z_at_300_k_w_per_m_k": [0.119, 0.109, 0.133], "by_temperature_w_per_m_k": {"100 K": 0.111, "150 K": 0.116, "200 K": 0.118, "250 K": 0.12, "300 K": 0.12, "400 K": 0.121, "500 K": 0.121, "600 K": 0.122}}, "run_times": ["r²SCAN+rVV10 relaxation, perturbation theory and Allen–Feldman sums in our DFT code (100 atoms): 992 s on 16 vCPUs (AMD EPYC)."]}